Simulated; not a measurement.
{"formula": "N2H4·H2O", "space_group": "P3_121", "property": "Bader charges", "method": {"name": "r²SCAN+rVV10, with Bader's analysis of the density", "program": "our DFT code", "known_error": "In our tests on over 100 crystals, our DFT code's and VASP's mean charges of an element differed by 0.01 e in the median, and by about 0.3 e at most, in perchlorates, where our DFT code's match a calculation with all the electrons."}, "notes": ["Sites are numbered by element in the order of the structure's list, and are given only where an element's atoms differ by 0.05 e or more.", "A Bader charge is not an oxidation state: in a salt it's usually smaller, and in an alloy it also counts how the atoms share the space.", "Our own script averages the atoms' charges, and gives any maximum of the density on a bond between two like atoms of a non-metal or metalloid to those atoms.", "The remaining notes are on the crystal's structure and ground state.", "In a crystal of molecules, the gap in r²SCAN+rVV10 was typically 35 to 45% narrower than by G₀W₀ in our tests."], "values": {"mean_charges_e": {"O": -1.31, "N": -0.8, "H": 0.48}, "charges_of_unlike_sites_e": {"H1": 0.62, "H2": 0.41, "H3": 0.43}, "mean_basin_volumes_Å3": {"O": 19.0, "N": 15.3, "H": 2.9}}, "structure": {"cell": {"a": 4.775, "c": 10.586}, "sites": [["O", "3a", 0.272, 0, "1/3"], ["N", "6c", 0.1661, 0.4116, 0.188], ["H", "6c", 0.075, 0.8525, 0.384], ["H", "6c", 0.1556, 0.6907, 0.777], ["H", "6c", 0.2196, 0.6273, 0.2289]], "relaxed_in": "r²SCAN+rVV10", "starting_structure": "a calculated one from the Materials Cloud three-dimensional crystals database, as copied in the data set Massive Atomic Diversity"}, "ground_state": {"method": "r²SCAN+rVV10", "program": "our DFT code", "energy_above_hull_meV_per_atom": 141, "magnetic_order": "none"}, "notes_on_the_results": {"notes": ["The basins leave out 4% of the cell, where the density is under 0.001 electrons per bohr³."]}, "run_times": {"this_property": ["Our DFT code, r²SCAN+rVV10 single point with Bader charges (27 atoms, 243 k-points): 7 s on 16 vCPUs (AMD EPYC)."]}}